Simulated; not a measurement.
{"formula": "ErCu(TeO3)2Cl", "space_group": "P2_1/c", "property": "magnetic ground state among collinear orders", "method": {"name": "r²SCAN+U (U = 3 eV on Cu)", "program": "our DFT code", "known_error": "It can choose the wrong order, or give one to a crystal that really has none, and on three antiferromagnets of divalent Cu in our tests, r²SCAN with a U made the strongest coupling 1.3 to 1.9 times the measured one. Its competing phases and elements may have used any of our builds. Put on one zero, their energies agreed within 0.13 meV per atom in nine of ten, but about one magnetic run in fifty ended in another state."}, "notes": ["The moments are spins alone, and a site's is that within a sphere whose radius is about 0.4 of its atom's shortest bond.", "A label such as O1 counts that element's sites, in the structure's order.", "Er is calculated as trivalent, with its 4f electrons held in the core, so their moment and levels are left out. Its PAW file is pslibrary's, regenerated with an added f projector that was set by agreement with VASP.", "It has no run with spin–orbit coupling, since our DFT code can't add it with our PAW files that hold 4f electrons in the core, and we run VASP with it for magnetic cells of at most 48 atoms, where this one has 88.", "In our tests on ten oxides and oxychlorides of divalent Cu, the gap in r²SCAN with a U missed measured ones by 0.4 eV on average, and was from 1.0 too narrow to 0.4 too wide.", "The ground state leaves out spin–orbit coupling, which may narrow its gap."], "caution": "Some of these results are doubtful; see the notes after them.", "structure": {"cell": {"a": 5.37, "b": 14.869, "c": 9.101, "beta": 98.68}, "sites": [["Er", "4e", 0.2454, 0.0867, 0.4744], ["Cu", "4e", 0.2296, 0.2239, 0.1738], ["Te", "4e", 0.2511, 0.6509, 0.7802], ["Te", "4e", 0.2719, 0.589, 0.2932], ["Cl", "4e", 0.2214, 0.106, 0.9526], ["O", "4e", 0.0025, 0.1739, 0.6025], ["O", "4e", 0.0259, 0.6773, 0.2216], ["O", "4e", 0.1252, 0.517, 0.1352], ["O", "4e", 0.3797, 0.5437, 0.8735], ["O", "4e", 0.4685, 0.1399, 0.2973], ["O", "4e", 0.487, 0.2118, 0.5945]], "relaxed_in": "r²SCAN+U (U = 3 eV on Cu)", "starting_structure": "a measured one from the Crystallography Open Database"}, "values": {"magnetic_order_without_4f_moments": "antiferromagnetic", "kind_of_order_is_decided_in_this_method": true, "net_moment_without_4f_moments_μB_per_formula_unit": 0.0, "site_moments_without_4f_moments_μB": {"Cu": [0.71, -0.71], "O1": [0.06, -0.06], "O2": [0.06, -0.06], "O5": [0.05, -0.05], "O6": [0.06, -0.06]}, "list_of_orders": [{"order": "the ground state's order (spins opposed in all of the Cu–Cu pairs at 4.62 Å, all at 5.37 Å and all at 7.62 Å)", "energy_meV_per_magnetic_atom": -3.3}, {"order": "spins opposed in all of the Cu–Cu pairs at 4.62 Å, all at 5.37 Å and none at 7.62 Å", "energy_meV_per_magnetic_atom": -3.3}, {"order": "spins opposed in half of the Cu–Cu pairs at 4.62 Å, all at 5.37 Å and all at 7.62 Å", "energy_meV_per_magnetic_atom": -3.2}, {"order": "spins opposed in half of the Cu–Cu pairs at 4.62 Å, all at 5.37 Å and none at 7.62 Å", "energy_meV_per_magnetic_atom": -3.2}, {"order": "parallel spins", "energy_meV_per_magnetic_atom": 0}]}, "ground_state": {"method": "r²SCAN+U", "program": "our DFT code", "energy_above_hull_meV_per_atom": 0}, "notes_on_the_results": {"notes": ["By their coarse meshes of k-points, the list's energies can be several meV off.", "Spins are opposed in all of the Cu–Cu pairs at 4.62 Å and in all at 5.37 Å. The spins form alternating (102) layers, 3.2 Å apart.", "This is the lowest state found from 14 collinear starts. The list's distances and energies, per Cu, are from rougher runs with fewer k-points, on the structure relaxed from parallel spins. With the full k-points, and relaxed only where that promised a gain, this state lies 3.3 meV per Cu below parallel spins. Relaxing this order promised next to no gain, so its structure is the one to which the parallel start relaxed. The list leaves out further states, from −3.2 up.", "The electrons with a U may settle in several states, and this is the lowest that a search found in this cell."]}}